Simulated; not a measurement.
{"formula": "NpPuS3", "space_group": "Pnma", "property": "Mössbauer parameters", "of": {"nucleus": "237Np"}, "method": {"name": "r²SCAN", "program": "dft", "known_error": "In our tests its isomer shifts missed 6 measured ones by 6 mm/s on average, of a range of 92."}, "notes": ["The parameters are for atoms at rest. They are calculated with harder PAW data than usual. Velocities are for the γ ray of 59.54 keV. The coupling is eQVzz, for the ground level's tabulated quadrupole moment Q of +3886 mb (Stone, IAEA, INDC(NDS)-0833, 2021).", "The isomer shift is against NpAl₂, from the density at the nucleus by a straight line that is fitted to the measured shifts of 6 sites. So few sites, of which only one is in a metal, make the known error itself unsure. The one of Np(VI) was missed by 16 mm/s when it was left out of the fit. We haven't compared this nucleus's calculated couplings with measured ones.", "Spin–orbit coupling is left out, which can move the gradients at and beside Np and Pu. In our tests it moved some heavy elements' by next to nothing, and Bi's in Bi₂Se₃ by over half.", "The gradients are those of the magnetic state, whose order, uneven filling of the orbitals or slight distortion can give a site a gradient or an asymmetry that the structure's symmetry forbids.", "The remaining notes are on the crystal's structure and ground state.", "A partly filled 5f shell has several states in r²SCAN, and a calculation can end in one that is up to 0.1 eV per atom above the lowest, with another gap and another ranking of the magnetic orders.", "The ground state's moments on neptunium and plutonium are the spins alone, without the orbital moments that spin–orbit coupling brings. The real moments on neptunium and plutonium, and their order, may be quite different, or they may vanish.", "r²SCAN puts the filled 5f levels of neptunium and plutonium too high and the empty ones too low, which can close a gap, and then makes its magnetic order unreliable.", "r²SCAN can give a metal moments that are too large, or that the real one lacks, and can choose the wrong order."], "caution": "The crystal's structure or ground state is in some doubt; see the notes after the results.", "values": {"sites": {"Np": {"isomer_shift_mm_per_s": 21, "quadrupole_coupling_mm_per_s": null}}}, "structure": {"cell": {"a": 7.527, "b": 3.989, "c": 15.337}, "sites": [["Np", "4c", 0.2413, 0.25, 0.0405], ["Pu", "4c", 0.3758, 0.25, 0.7859], ["S", "4c", 0.1244, 0.25, 0.4283], ["S", "4c", 0.3446, 0.25, 0.2198], ["S", "4c", 0.4861, 0.25, 0.6057]], "relaxed_in": "r²SCAN", "starting_structure": "a calculated one from the Alexandria database"}, "ground_state": {"method": "r²SCAN", "program": "dft", "energy_above_hull_meV_per_atom": 0, "magnetic_order": "ferromagnetic"}, "notes_on_the_results": {"notes": ["At Np the calculation gives a quadrupole coupling eQVzz of −20.24 mm/s, from Vzz = −10.3 at 51° to its shortest bond (to S) and η = 0.26, with Vzz in 10²¹ V/m².", "No quadrupole coupling is given as a value, since the f shell may be partly filled, and this calculation can't be relied on for which of its orbitals are filled.", "No hyperfine field is given, since at Np it usually comes mostly from the 5f electrons' orbital moment, which needs spin–orbit coupling.", "The remaining notes are on the crystal's structure and ground state.", "The ground state's bands, in r²SCAN, touch or overlap only slightly, and that functional can close a real gap.", "Spin–orbit coupling takes the ground state's density of states at the Fermi level from 0.06 to 0.09 per eV per atom."]}, "run_times": {"this_property": ["r²SCAN single point with electric field gradients, with its SCF unconverged, 4 runs (20 atoms, spin-polarised, 800 eV cutoff): from 29 min (200 k-points) to 1.8 h (396 k-points) on 16 vCPUs, summing to 4.0 h.", "r²SCAN single point with electric field gradients, 2 runs (20 atoms, spin-polarised, 800 eV cutoff): 40 min (200 k-points) and 43 min (396 k-points) on 32 vCPUs.", "Together these used 109 vCPU-hours."]}}